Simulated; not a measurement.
{"formula": "C11H12N2O2", "space_group": "P-1", "property": "orbital make-up of the electronic states", "method": {"name": "r²SCAN+rVV10, with Löwdin's projections of the states", "program": "our DFT code", "known_error": "In our tests on 61 crystals, our DFT code and VASP agreed within 0.05 eV on a centre and 1 point on a share nine times in ten, but another choice of orbitals often changes a share by 10 to 60% of itself, and typically moves a centre by 0.1 eV, or by 0.3 for an early metal's d and 0.7 for a metal's p."}, "notes": ["Our DFT code projects the states on free atoms' orbitals, made orthogonal by Löwdin's method, and our own script averages over energy, so counts and shares are approximate.", "A shell's centre is the mean energy of the middle 80% of its filled states, over all its element's atoms, and its marks are the means around their 10% and 90% points. Its count includes its share of the bonds, so a formally empty shell has one too.", "Energies are from the valence-band top, and states are counted down to −12 eV. A shell may have gaps between its marks, so its centre is a mean and needn't be a level. Weight in a distant band can pull a mark far out, and the centre too.", "The shares of the highest filled and the lowest empty state are means over any states that are degenerate with them. Those within 0.3 eV can differ, since a flatter band nearby can outweigh that state.", "The rest of the states lies in shells that aren't named, such as most elements' outer s, or in no orbital, as between the atoms.", "The remaining notes are on the crystal's structure and ground state.", "In a crystal of molecules, the gap in r²SCAN+rVV10 was typically 35 to 45% narrower than by G₀W₀ in our tests."], "caution": "Some of these results are doubtful; see the notes after them.", "values": {"filled_shells": {"C 2p": {"electrons_per_atom": 2.8, "centre_eV": -4.56, "lower_mark_eV": -9.2, "upper_mark_eV": -0.9}, "H 1s": {"electrons_per_atom": 0.7, "centre_eV": -5.05, "lower_mark_eV": -10.0, "upper_mark_eV": -2.6}, "O 2p": {"electrons_per_atom": 4.4, "centre_eV": -4.33, "lower_mark_eV": -9.1, "upper_mark_eV": -0.9}, "N 2p": {"electrons_per_atom": 2.8, "centre_eV": -5.73, "lower_mark_eV": -10.8, "upper_mark_eV": -1.1}}, "shares_within_0.3_eV_of_the_valence_band_top_percent": {"C 2p": 51, "O 2p": 25, "N 2p": 22, "H 1s": 2, "the rest": 1}, "shares_within_0.3_eV_of_the_conduction_band_bottom_percent": {"N 2p": 52, "C 2p": 29, "O 2p": 14, "H 1s": 2, "the rest": 3}, "shares_of_the_highest_filled_state_percent": {"C 2p": 46, "N 2p": 27, "O 2p": 24, "H 1s": 2, "the rest": 1}, "shares_of_the_lowest_empty_state_percent": {"N 2p": 51, "C 2p": 29, "O 2p": 14, "H 1s": 2, "the rest": 3}}, "structure": {"cell": {"a": 7.201, "b": 8.848, "c": 8.883, "alpha": 118.81, "beta": 99.17, "gamma": 93}, "sites": [["C", "2i", 0.1706, 0.3733, 0.3779], ["C", "2i", 0.2229, 0.5278, 0.9339], ["C", "2i", 0.2405, 0.5439, 0.4225], ["C", "2i", 0.2339, 0.7225, 0.0266], ["C", "2i", 0.2337, 0.8106, 0.9322], ["C", "2i", 0.2404, 0.0776, 0.9028], ["C", "2i", 0.2463, 0.8191, 0.2072], ["C", "2i", 0.2488, 0.9912, 0.0128], ["C", "2i", 0.2621, 0.0007, 0.2961], ["C", "2i", 0.2657, 0.0826, 0.1956], ["C", "2i", 0.2735, 0.0972, 0.4908], ["H", "2i", 0.0486, 0.3251, 0.4074], ["H", "2i", 0.1061, 0.4644, 0.8183], ["H", "2i", 0.1355, 0.1342, 0.5213], ["H", "2i", 0.1461, 0.1767, 0.9409], ["H", "2i", 0.1871, 0.9799, 0.7652], ["H", "2i", 0.2032, 0.476, 0.0205], ["H", "2i", 0.2254, 0.7382, 0.7917], ["H", "2i", 0.2443, 0.7542, 0.2839], ["H", "2i", 0.3136, 0.0134, 0.545], ["H", "2i", 0.3537, 0.4892, 0.8869], ["H", "2i", 0.3806, 0.141, 0.9149], ["H", "2i", 0.3764, 0.2165, 0.5581], ["O", "2i", 0.195, 0.6887, 0.5009], ["O", "2i", 0.4022, 0.5224, 0.3453], ["N", "2i", 0.2859, 0.2699, 0.2817], ["N", "2i", 0.4262, 0.3516, 0.2597]], "relaxed_in": "r²SCAN+rVV10", "starting_structure": "a measured one from the Crystallography Open Database"}, "ground_state": {"method": "r²SCAN+rVV10", "program": "our DFT code", "energy_above_hull_meV_per_atom": 264, "magnetic_order": "none"}, "notes_on_the_results": {"notes": ["What a shell has below the lowest energy that is counted, as in the 2s bands of N, O and F, is left out, so its count can be short. That limit may run through a band here, so the marks and centres of N 2p may depend on it.", "The remaining notes are on the crystal's structure and ground state.", "Its volume ends 6% smaller than in the measured structure from which it began. The calculation leaves out thermal and zero-point expansion."]}, "run_times": {"this_property": ["Our DFT code, r²SCAN+rVV10 single point with density of states (54 atoms, 4×4×4 k-mesh, 8×8×8 k-mesh for the density of states): 2.8 min on 16 vCPUs (Intel Xeon)."]}}